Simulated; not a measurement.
{"material": "amorphous SiO₂/largely crystalline HfO₂ with an oxide layer of 50% Mo and 50% Pr", "family": "dipole layers between amorphous silica and largely crystalline hafnia", "design": {"dopant": "Pr", "codopant": "Mo", "share": 50}, "added_cations_1e14_per_cm2": {"Mo": 3.63, "Pr": 3.63}, "method": "Learned potentials made this structure. NEP89 quenched the two films, and PET-MAD relaxed them, and then, with every mass set to 25 u, melted the middle of the stack at 5000 K, held it at 3200 K for 4.5 ps, cooled it to 1400 K in 9 ps and then to 100 K, and relaxed it. r²SCAN in our DFT code at 500 eV (PAW, Γ point, dipole correction) then relaxed it for up to 12 steps, towards 0.12 eV/Å. Atoms tagged 0 stayed where the potentials put them, and those tagged 2 moved as one body. The undoped stacks' and crystalline oxides' values were calculated beforehand in our DFT code, with the same PAW files. A threshold shift is the vacuum step of a blank, which is the same stack with a layer of HfO₂, less this stack's. The learned potential is poor for open 4f shells, so it melted La in place of Pr, and only the DFT relaxation tells the two apart. There Pr is trivalent, with its 4f electrons held in the core, so their levels are left out of the gap.", "check_against_measurements": "This method missed its check: for six elements, differences between mean shifts were 0.32 V off, where 0.25 was allowed and predicting no change gives 0.44. That supports a large change's direction, and not its size. The other quantities are unchecked. No measured shift was compared for Mo. No measured shift was compared for Pr.", "limits": "There is no silicon channel, gate metal or fixed charge, and the layer was put at the interface by hand. The potentials have no explicit long-range electrostatics. PET-MAD's energies favour large dipoles more than r²SCAN's do, so it probably exaggerates differences between layers. The slab's free faces can set its gap. The melt's height is fixed by an assumed volume for each oxide, which the added thickness mostly repeats.", "note": "This is one small glass. Its step scatters from glass to glass by 0.6 to 1.2 V, depending on the layer, so only the mean of many is a prediction. A state's shares are as our DFT code divides it among the atoms, and another division would give other shares.", "caution": "Some of these results are doubtful; see the notes after them.", "zero_of_the_shifts": "The blank only adds HfO₂ to HfO₂, which should shift nothing, yet its vacuum step lies 0.26 ± 0.05 V from that of the stack with no layer, for an unknown cause. So the zero of these shifts is unsure by about that much, and those from the blank were mostly more negative than the measured ones.", "threshold_shift_of_all_cells_V": {"mean": -0.447, "standard_error": 0.077, "cells": 127, "mean_from_the_stack_with_no_layer": -0.185}, "r2SCAN": {"vacuum_step_hafnia_less_silica_eV": -0.602, "slab_gap_eV": 3.553, "highest_filled_state_shares": {"O": 0.96, "Si": 0.0, "Hf": 0.04, "Mo": 0.0, "Pr": 0.0}, "lowest_empty_state_shares": {"O": 0.4, "Si": 0.0, "Hf": 0.04, "Mo": 0.52, "Pr": 0.05}, "threshold_shift_V": -1.075, "largest_force_left_eV_per_angstrom": 0.359, "dopants": {"Mo": {"effective_coordination_number": 3.86, "oxygen_bond_angstrom": 1.772, "share_of_its_oxygens_on_Si": 0.0, "share_of_its_oxygens_on_Hf": 0.38}, "Pr": {"effective_coordination_number": 5.93, "oxygen_bond_angstrom": 2.442, "share_of_its_oxygens_on_Si": 0.05, "share_of_its_oxygens_on_Hf": 0.68}}, "Si_O_Si_bridges": 48, "oxygens_on_one_Si": 0, "O_O_bonds": 0}, "structure_from_the_learned_potentials": {"cell_angstrom": [10.5, 10.5, 30.0], "elements": "O O O O Si O O Si Si Si O O Si O O O O Si Si O O O O O Si Si O Si O O O O O Si Si Si O Si Si Si Si O O O O O O Si O O O O O O O O O O Si Si Si O O Si O O Si O O O Si O O O Hf O O Hf O O O Hf O O Hf O Hf Hf O O O O Hf Hf Hf O O O Hf Hf O O O O O O O Hf Hf Hf Hf O O Hf Hf O O O O Hf O O Hf Hf O Hf O Hf O O O Hf O O O O O O Hf O O O O O O O Mo O Pr O Mo O Mo O Mo O O Pr Pr O O O O O O O O Pr O O", "tags": "01001011111001110110111010011010100000000111001001101010000100000110111021211212122221222112111221122222221111111222111112112112121212122222121111111111111111111111111111", "positions_angstrom": [[6.782, 2.084, 7.34], [9.498, 8.417, 10.326], [2.41, 1.189, 8.138], [6.141, 0.869, 5.101], [1.245, 6.453, 11.861], [6.708, 7.78, 6.369], [5.436, 7.345, 12.17], [10.484, 0.934, 11.333], [10.36, 5.284, 9.613], [6.571, 8.428, 11.703], [2.484, 3.151, 11.765], [4.824, 8.987, 5.222], [7.979, 6.825, 6.787], [4.943, 2.06, 11.817], [4.552, 6.113, 9.901], [0.91, 6.351, 10.272], [10.348, 5.186, 8.023], [2.501, 0.311, 9.529], [8.427, 7.372, 9.674], [9.706, 1.882, 7.743], [1.412, 0.785, 10.619], [8.063, 8.463, 12.54], [8.877, 5.856, 10.083], [5.014, 4.557, 7.538], [5.271, 0.715, 10.946], [10.426, 5.354, 6.407], [1.465, 5.712, 5.955], [0.926, 3.575, 11.732], [2.176, 9.283, 9.136], [2.702, 5.34, 8.233], [0.272, 3.851, 10.251], [10.083, 3.88, 5.851], [0.062, 2.279, 12.244], [9.359, 0.531, 8.577], [7.016, 2.098, 5.728], [4.957, 0.007, 5.829], [5.346, 5.989, 5.279], [6.513, 0.741, 8.198], [1.21, 9.049, 7.861], [5.143, 7.518, 5.889], [9.977, 2.309, 6.197], [6.993, 7.858, 10.236], [2.71, 4.633, 14.623], [0.81, 5.008, 12.51], [9.336, 6.486, 5.912], [7.905, 10.429, 8.216], [3.903, 0.241, 10.271], [2.366, 6.455, 7.106], [0.948, 1.643, 5.862], [5.996, 9.953, 11.71], [6.213, 1.156, 9.717], [7.331, 5.355, 6.976], [10.065, 10.145, 12.297], [8.602, 1.874, 5.388], [4.087, 3.562, 9.776], [1.222, 7.476, 7.651], [6.362, 3.542, 5.328], [3.753, 7.246, 6.752], [2.174, 0.802, 6.542], [4.359, 6.268, 11.535], [5.979, 4.816, 6.257], [10.334, 9.829, 8.136], [5.356, 10.391, 7.427], [4.13, 4.898, 8.854], [1.809, 9.721, 6.514], [2.843, 6.747, 11.969], [4.047, 3.366, 11.404], [3.577, 0.885, 5.721], [9.383, 0.928, 10.151], [4.597, 4.743, 12.088], [9.614, 8.616, 11.904], [8.545, 7.534, 8.107], [7.662, 5.603, 23.073], [7.675, 3.169, 19.943], [2.41, 6.722, 23.369], [2.577, 6.295, 16.944], [5.662, 9.084, 20.744], [9.412, 1.471, 23.37], [9.686, 1.651, 21.148], [7.66, 8.13, 22.88], [6.615, 5.614, 17.98], [4.16, 4.139, 24.469], [4.152, 2.882, 22.886], [5.91, 8.095, 24.832], [2.41, 1.474, 23.371], [6.144, 6.563, 21.055], [5.912, 6.721, 23.364], [4.159, 9.388, 24.467], [2.413, 5.288, 24.899], [8.152, 7.962, 18.823], [0.447, 9.57, 19.278], [0.657, 8.129, 22.883], [7.574, 8.157, 20.75], [4.525, 0.329, 20.316], [9.722, 3.162, 19.366], [5.913, 5.287, 24.893], [0.658, 2.88, 22.888], [3.966, 7.13, 18.831], [4.046, 7.75, 20.67], [5.911, 1.471, 23.369], [9.411, 2.844, 24.841], [2.408, 8.096, 24.839], [5.91, 0.035, 24.896], [2.411, 0.037, 24.897], [4.16, 0.356, 23.077], [7.66, 2.879, 22.885], [8.519, 9.878, 20.514], [4.447, 5.583, 17.717], [7.607, 1.21, 20.441], [0.824, 0.519, 20.548], [1.618, 8.336, 17.536], [1.064, 1.912, 19.105], [8.932, 1.246, 18.759], [0.66, 9.384, 24.468], [7.661, 9.384, 24.466], [9.411, 0.034, 24.897], [5.776, 1.537, 21.322], [3.047, 9.403, 20.332], [4.896, 4.552, 19.592], [9.085, 9.718, 18.388], [9.272, 6.996, 21.283], [7.661, 0.354, 23.079], [2.422, 1.78, 17.495], [6.854, 5.006, 19.811], [9.41, 8.092, 24.835], [0.411, 6.184, 20.435], [2.379, 6.548, 21.188], [7.662, 4.137, 24.466], [2.579, 1.331, 21.236], [9.41, 5.286, 24.895], [9.312, 3.599, 17.398], [0.661, 4.136, 24.472], [9.05, 5.182, 19.48], [5.91, 2.847, 24.837], [0.841, 4.255, 20.175], [0.661, 0.353, 23.078], [0.663, 5.601, 23.079], [2.409, 2.846, 24.842], [9.413, 6.72, 23.366], [4.152, 8.131, 22.883], [0.62, 6.914, 18.671], [4.16, 5.605, 23.078], [8.003, 10.248, 16.717], [2.479, 8.542, 15.59], [3.112, 10.166, 13.4], [10.259, 8.702, 16.842], [6.063, 7.915, 15.856], [5.744, 8.645, 17.399], [3.089, 3.583, 20.568], [0.246, 7.612, 12.518], [2.539, 10.249, 14.99], [8.768, 1.778, 14.903], [8.273, 3.108, 15.955], [1.237, 2.974, 16.372], [1.867, 4.718, 16.08], [3.92, 1.596, 18.853], [3.594, 1.106, 15.799], [9.044, 6.241, 17.257], [5.777, 0.59, 16.904], [0.318, 5.557, 15.825], [6.644, 2.745, 16.543], [8.163, 4.604, 15.13], [2.18, 10.277, 17.434], [0.854, 0.261, 14.886], [5.678, 9.272, 14.81], [3.237, 3.919, 17.523], [5.088, 6.409, 15.843], [9.175, 9.818, 14.932], [6.28, 0.454, 19.103], [7.819, 7.602, 15.607]]}, "structure_after_r2SCAN": {"cell_angstrom": [10.5, 10.5, 30.0], "elements": "O O O O Si O O Si Si Si O O Si O O O O Si Si O O O O O Si Si O Si O O O O O Si Si Si O Si Si Si Si O O O O O O Si O O O O O O O O O O Si Si Si O O Si O O Si O O O Si O O O Hf O O Hf O O O Hf O O Hf O Hf Hf O O O O Hf Hf Hf O O O Hf Hf O O O O O O O Hf Hf Hf Hf O O Hf Hf O O O O Hf O O Hf Hf O Hf O Hf O O O Hf O O O O O O Hf O O O O O O O Mo O Pr O Mo O Mo O Mo O O Pr Pr O O O O O O O O Pr O O", "tags": "01001011111001110110111010011010100000000111001001101010000100000110111021211212122221222112111221122222221111111222111112112112121212122222121111111111111111111111111111", "positions_angstrom": [[6.782, 2.084, 7.34], [9.501, 8.426, 10.346], [2.41, 1.189, 8.138], [6.141, 0.869, 5.101], [1.244, 6.449, 11.861], [6.708, 7.78, 6.369], [5.424, 7.35, 12.145], [10.475, 0.913, 11.342], [10.351, 5.284, 9.617], [6.572, 8.419, 11.694], [2.488, 3.136, 11.757], [4.824, 8.987, 5.222], [7.979, 6.825, 6.787], [4.954, 2.066, 11.809], [4.552, 6.112, 9.889], [0.904, 6.341, 10.272], [10.348, 5.186, 8.023], [2.499, 0.304, 9.531], [8.432, 7.386, 9.681], [9.706, 1.882, 7.743], [1.399, 0.741, 10.625], [8.047, 8.409, 12.517], [8.872, 5.862, 10.077], [5.014, 4.557, 7.538], [5.272, 0.715, 10.944], [10.426, 5.354, 6.407], [1.465, 5.712, 5.955], [0.929, 3.569, 11.728], [2.193, 9.278, 9.12], [2.702, 5.34, 8.233], [0.272, 3.85, 10.25], [10.083, 3.88, 5.851], [0.061, 2.27, 12.228], [9.359, 0.531, 8.577], [7.016, 2.098, 5.728], [4.957, 0.007, 5.829], [5.346, 5.989, 5.279], [6.513, 0.741, 8.198], [1.21, 9.049, 7.861], [5.143, 7.518, 5.889], [9.977, 2.309, 6.197], [6.988, 7.861, 10.214], [3.146, 5.248, 14.558], [0.831, 4.998, 12.515], [9.336, 6.486, 5.912], [7.905, 10.429, 8.216], [3.892, 0.252, 10.284], [2.366, 6.455, 7.106], [0.948, 1.643, 5.862], [6.016, 9.95, 11.661], [6.192, 1.172, 9.702], [7.331, 5.355, 6.976], [10.035, 10.145, 12.331], [8.602, 1.874, 5.388], [4.073, 3.556, 9.764], [1.222, 7.476, 7.651], [6.362, 3.542, 5.328], [3.753, 7.246, 6.752], [2.174, 0.802, 6.542], [4.356, 6.27, 11.526], [5.979, 4.816, 6.257], [10.334, 9.829, 8.136], [5.356, 10.391, 7.427], [4.13, 4.898, 8.854], [1.809, 9.721, 6.514], [2.839, 6.752, 11.936], [4.051, 3.366, 11.393], [3.577, 0.885, 5.721], [9.381, 0.92, 10.152], [4.602, 4.742, 12.062], [9.59, 8.601, 11.937], [8.545, 7.534, 8.107], [8.049, 6.016, 23.132], [8.175, 3.616, 20.02], [2.797, 7.135, 23.428], [3.208, 6.47, 17.12], [6.038, 9.472, 20.808], [9.799, 1.884, 23.43], [10.041, 2.155, 21.285], [8.047, 8.542, 22.94], [7.224, 5.916, 18.01], [4.547, 4.551, 24.528], [4.539, 3.295, 22.945], [6.298, 8.508, 24.891], [2.797, 1.886, 23.43], [6.551, 6.964, 21.146], [6.299, 7.134, 23.423], [4.547, 9.8, 24.526], [2.8, 5.701, 24.958], [8.525, 8.398, 18.907], [0.85, 10.032, 19.466], [1.044, 8.542, 22.942], [7.997, 8.59, 20.836], [4.963, 0.635, 20.255], [10.204, 3.665, 19.448], [6.301, 5.7, 24.952], [1.046, 3.292, 22.947], [4.78, 7.107, 19.002], [4.544, 8.018, 20.631], [6.298, 1.884, 23.428], [9.798, 3.256, 24.9], [2.795, 8.508, 24.898], [6.298, 0.448, 24.955], [2.799, 0.45, 24.956], [4.547, 0.769, 23.136], [8.047, 3.292, 22.944], [8.889, 10.337, 20.624], [5.09, 5.73, 17.667], [8.009, 1.695, 20.565], [1.119, 1.085, 20.592], [2.039, 9.087, 17.98], [1.581, 2.48, 19.199], [9.524, 1.685, 18.93], [1.047, 9.797, 24.527], [8.048, 9.796, 24.525], [9.798, 0.447, 24.956], [6.12, 1.906, 21.353], [3.616, 9.544, 19.671], [5.505, 4.659, 19.585], [9.414, 10.184, 18.464], [9.677, 7.441, 21.346], [8.048, 0.767, 23.138], [2.783, 2.286, 17.43], [7.313, 5.415, 19.876], [9.797, 8.505, 24.894], [0.858, 6.632, 20.527], [2.802, 7.062, 21.248], [8.049, 4.55, 24.525], [3.007, 1.553, 21.24], [9.797, 5.699, 24.954], [9.81, 4.076, 17.488], [1.048, 4.548, 24.531], [9.558, 5.646, 19.589], [6.297, 3.259, 24.896], [1.372, 4.73, 20.259], [1.048, 0.765, 23.137], [1.05, 6.014, 23.138], [2.796, 3.259, 24.902], [9.8, 7.133, 23.425], [4.539, 8.544, 22.942], [1.109, 7.41, 18.776], [4.547, 6.018, 23.137], [8.361, 10.773, 16.834], [3.108, 8.95, 16.144], [3.707, 10.149, 13.651], [10.593, 9.181, 17.057], [6.522, 8.356, 15.931], [6.04, 9.198, 17.38], [3.582, 3.812, 20.524], [0.252, 7.609, 12.516], [2.972, 10.462, 15.136], [9.436, 2.134, 15.042], [8.873, 3.511, 15.989], [1.652, 3.506, 16.304], [2.362, 5.237, 16.056], [4.327, 1.821, 18.757], [3.98, 1.389, 15.862], [9.569, 6.734, 17.379], [6.152, 1.134, 16.998], [0.847, 6.15, 15.904], [7.194, 3.162, 16.467], [8.816, 4.946, 15.067], [2.055, 10.968, 17.302], [1.305, 0.297, 14.66], [6.23, 9.536, 14.696], [3.897, 4.1, 17.36], [5.668, 6.78, 15.901], [9.622, 10.173, 15.088], [6.772, 0.888, 19.174], [8.311, 8.083, 15.802]]}, "notes_on_the_results": {"known_limit": "Where our DFT code holds a lanthanide's 4f shell in the core, it uses pslibrary's PAW files with an added f projector. That projector was set by agreement with VASP, so a repeat in VASP isn't wholly independent. "}, "run_times": ["melt and quench of 2 cells with the learned potential PET-MAD, 64 runs (170 atoms): 4,188 to 8,327 s each on 4 vCPUs (AMD EPYC).", "r²SCAN relaxation in our DFT code, 128 runs (170 atoms): 178 to 1,289 s each on 16 vCPUs (AMD EPYC, Intel Xeon).", "HSE06 single point in our DFT code, 4 runs (170 atoms): 519 to 1,327 s each on 16 vCPUs (AMD EPYC, Intel Xeon)."]}